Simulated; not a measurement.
{"what": "Modifying a surface, as before an etch: added S, on bare Mo(110)", "coverage": "3 S atoms in the cell, which is 3.6 per nm², or 1/4 for each (1×1) cell of the unreconstructed face", "series": "The coverage changes, through 1, 3, 4, 6, 9 and 12 in the cell.", "method": "Plane-wave PAW DFT in our DFT code, with a smooth cutoff centred on 570 eV, a shifted 4×4 mesh, a dipole correction, and Gaussian smearing of 0.2 eV, extrapolated to zero. Slabs and gases were relaxed in r²SCAN+rVV10. RPBE and rev-vdW-DF2 are single points on the r²SCAN+rVV10 structures and lattice, and of those only rev-vdW-DF2 has dispersion. The cell keeps the untreated lattice, so a modified layer can be strained. Energies have no zero-point, thermal or spin–orbit terms, and none is a barrier. Each slab's energy had a search for lower electronic states, spin-polarised ones included. Each gas is the lowest of a few shapes, in each functional's own lowest spin, which needn't be the measured ground state.", "starting_surface": "Mo₆₀, over 83.9 Å². The slab was cut from the bulk crystal, with 5 atomic layers. The lowest 2 are held at the bulk's places.", "search": "Basin hopping with short anneals, on the learned potentials PET-MAD-XS and PET-MAD-S (1.6), which have no spin, tried 7,498 structures, with the added atoms on the surface, in its bonds and beneath it. The lowest structures at a lower coverage (repeated at other sites) were also tried here, first on a learned potential. The surface's own atoms could move, but none was added or lost. A structure didn't count if a molecule had come off, if two like added atoms had bonded, if one lay among the held atoms, or if it stood over 6 Å above the starting top. DFT calculated 12 of them and relaxed 2, with PET-MAD-S choosing the optimiser's steps. DFT ranked them without spin, apart from the few that had a search for lower states. The lowest in this cell needn't be the real surface's form, nor one that it can reach.", "known_errors": "This kind's check against measurements passed for structures, and missed for energies and levels. In r²SCAN+rVV10, 25 bond lengths of adatoms on metals, Si and Ge were off by a mean 1.3% (0.03 Å), and the commonest site was right in all 30 layers, though for I on Ni(100) the lowest structure was a rebuilt one, and not the measured overlayer. It overbound H, O, Cl and I on metals by a mean 12% of the bond to the free atom (0.41 eV in 14 cases, against a mark of 8%), and by 28% in the four with a halogen. On those 14, rev-vdW-DF2 erred by 12% and RPBE by 5%. They take the lowest calculated coverage, which can be below the measured one. In r²SCAN+rVV10, eight changes of a work function, ionisation energy or electron affinity were off by a mean 38% (0.51 eV, against a mark of 25%), and 11 of 12 measured signs were right. The largest error was 87% (2.6 eV), for O on diamond, where the search found a rebuilt layer that the real surface needn't have. Against nine measured enthalpies of reactions among main-group gases, the bare electronic energies were off by a mean 2% (0.16 eV) in r²SCAN+rVV10, 8% in RPBE, 5% in rev-vdW-DF2 and 2% in HSE06. Against four of tungsten's fluorides, which also lack spin–orbit coupling, r²SCAN+rVV10 overbound by a mean 7% (0.9 eV). Removal energies haven't been checked against measurements, and aren't etch rates. They can jump by several eV between coverages, with how well the hole heals. Of about 1,600 whose remaining atoms another calculation also reached, a fifth were over 10% lower with the rest in its lowest known form. RPBE's removal energies can be far below the others'. In one test each on Si, TiN and HfO₂, relaxing the slabs in RPBE at its own volume raised them by 1, 5 and 19% (up to 0.65 eV), which closed under a fifth of that difference. A second search, twice as hard and from another seed, ended over 0.05 eV a cell above or below the first in 3 of 78 plain overlayers, and in 33 of 76 rebuilt layers. Those 33 differed by a median 3% of the mean reaction energy (0.04 eV), and four by over 10%. On the same structures and one k-point, VASP differed from our DFT code by a mean 0.7% in both 173 reaction energies (0.01 eV) and 100 removal energies (0.03 eV). We relaxed two coverages of F on this face again in r²SCAN+rVV10, on a slab with two more free layers. That moved their mean energies from F₂ by under 1%, and their changes of the work function by at most 0.07 eV (3%).", "lowest_structure_in_r²SCAN+rVV10": "The added atoms lie on the surface, and break none of its back bonds.", "reaction_energies_eV (negative is downhill)": [{"reaction": "1/2 S₂(g) → S(surface)", "mean_from_the_starting_surface": {"r²SCAN+rVV10": -4.13, "RPBE": -3.41, "rev-vdW-DF2": -3.89}, "methods_on_its_sign": "they agree", "mean_from_1_to_3_in_the_cell": {"r²SCAN+rVV10": -4.2, "RPBE": -3.47, "rev-vdW-DF2": -3.96}}, {"reaction": "S(g) → S(surface)", "mean_from_the_starting_surface": {"r²SCAN+rVV10": -6.55, "RPBE": -5.75, "rev-vdW-DF2": -6.35}, "methods_on_its_sign": "they agree"}, {"reaction": "H₂S(g) → S(surface) + H₂(g)", "mean_from_the_starting_surface": {"r²SCAN+rVV10": -3.31, "RPBE": -2.64, "rev-vdW-DF2": -3.12}, "methods_on_its_sign": "they agree"}], "taking_off_an_atom": {"about": "The energy to take one atom of the surface into the gas, alone or with ligands from within 5 Å. PET-MAD-S ranked up to 12 unlike atoms that have enough within that reach, mostly with only their own and the nearest others, and DFT relaxed what the easiest of those left behind. That had no further search, so each value is an upper bound on its reaction's energy in this cell. A lone atom was taken from a modified site. Bonds and moves are net changes, since a like atom can drop into the hole. Only these products were tried.", "from_this_surface": [{"leaves_as": "Mo(g)", "its_unpaired_electrons_in_r²SCAN+rVV10": 6, "energy_eV": {"r²SCAN+rVV10": 7.27, "RPBE": 6.65, "rev-vdW-DF2": 7.93}, "methods_on_the_sign": "they agree", "bonds_cut": {"Mo–Mo": 6, "Mo–S": 1}, "net_bonds_gained_by_the_rest": {"Mo–S": -1}, "atoms_tried": 2, "largest_move_of_the_rest_Å": 0.48}], "from_the_starting_surface": [{"leaves_as": "Mo(g)", "its_unpaired_electrons_in_r²SCAN+rVV10": 6, "energy_eV": {"r²SCAN+rVV10": 7.62, "RPBE": 7.07, "rev-vdW-DF2": 8.24}, "methods_on_the_sign": "they agree", "bonds_cut": {"Mo–Mo": 6}, "atoms_tried": 1, "largest_move_of_the_rest_Å": 0.08}]}, "the_modified_layer": {"about": "All in r²SCAN+rVV10, as means over each group. For the surface's own atoms, two numbers are the values before and after the modification. Bonds are judged by distance. A back bond joins two of the starting surface's atoms, other than H and terminal groups, and counts as broken once it's 25% longer or another atom has gone into it. ICOHP (more negative for a stronger covalent bond, and not a bond energy) and the bond order ICOBI come from our DFT code's own, still provisional projection, and compare only between bonds of the same elements. Bader's charges are left out where their basins are in doubt. Löwdin's depend on the projection, and show only trends.", "added_atoms": [{"atoms": "2 S, bonded to 4 Mo", "height_over_those_Å": 1.68, "Bader_charge_e": -0.9, "Löwdin_charge_e": -0.36, "S–Mo": {"length_Å": 2.578, "range_Å": [2.37, 2.81], "ICOHP_eV": -2.53, "ICOBI": 0.42}}, {"atoms": "1 S, bonded to 3 Mo", "height_over_those_Å": 1.69, "Bader_charge_e": -0.9, "Löwdin_charge_e": -0.36, "S–Mo": {"length_Å": 2.495, "range_Å": [2.37, 2.75], "ICOHP_eV": -2.95, "ICOBI": 0.49}}], "lowest_and_highest_added_atom_over_the_starting_top_Å": [1.72, 1.72], "mean_distance_to_the_nearest_like_added_atom_Å": {"S": 5.43}, "the_surface's_atoms": [{"atoms": "11 Mo, bonded to 1 S of the added atoms", "rise_Å": 0.04, "Bader_charge_e": [-0.07, 0.16], "change_of_Löwdin_charge_e": 0.11, "back_bonds_an_atom": {"before": 6.0, "kept": 6.0}, "kept_back_bonds": {"to": "Mo", "length_Å": [2.695, 2.707], "ICOHP_eV": [-2.27, -2.12], "ICOBI": [0.627, 0.571]}}], "broken_back_bonds_in_the_cell": 0}, "levels_eV": {"work_function_before_and_after": {"r²SCAN+rVV10": [4.66, 4.92], "RPBE": [4.38, 4.7], "rev-vdW-DF2": [4.78, 5.02]}, "its_change": {"r²SCAN+rVV10": 0.26, "RPBE": 0.32, "rev-vdW-DF2": 0.25}}, "other_structures": {"others_that_r²SCAN+rVV10_relaxed_to_within_0.01_to_0.2_eV_a_cell": 0}, "structure": {"about": "Relaxed in r²SCAN+rVV10, in Cartesian Å, and without its 36 deepest atoms.", "cell": [[10.428, 0.0, 0.0], [-3.792, 8.044, 0.0], [0.0, 0.0, 28.0]], "added": ["S -1.91 4.05 12.52", "S 3.77 6.75 12.52", "S 2.84 1.36 12.52"], "others": ["Mo 1.89 3.36 10.86", "Mo 7.58 6.04 10.86", "Mo 6.63 0.68 10.86", "Mo 4.74 4.68 10.85", "Mo -0.94 2.00 10.85", "Mo 0.00 7.37 10.85", "Mo 5.29 7.41 10.83", "Mo -0.40 4.72 10.83", "Mo 2.30 5.99 10.83", "Mo 7.04 3.31 10.83", "Mo 1.35 0.63 10.83", "Mo 4.34 2.04 10.83", "Mo 3.32 4.02 8.72", "Mo -1.42 6.70 8.72", "Mo 8.06 1.34 8.72", "Mo 0.47 2.68 8.72", "Mo 6.16 5.36 8.72", "Mo 1.42 8.04 8.72", "Mo 3.79 6.70 8.67", "Mo -1.90 4.02 8.67", "Mo 2.84 1.34 8.67", "Mo 0.95 5.36 8.62", "Mo -3.79 8.04 8.62", "Mo 5.69 2.68 8.62"]}, "run_times": ["r²SCAN+rVV10 relaxation of the starting surface in our DFT code, with other functionals' single points (60 atoms): 2,404 s on 16 vCPUs (AMD EPYC).", "r²SCAN+rVV10 relaxations of a gas in our DFT code, with other functionals' single points, 5 runs (1 to 3 atoms): 29 to 924 s each on 8 vCPUs (AMD EPYC).", "relaxations with the treatment undone, on the learned potential PET-MAD-S (1.6): 30 s on 32 vCPUs (Intel Xeon).", "r²SCAN+rVV10 relaxations of the surfaces that products leave behind, in our DFT code, with other functionals' single points, 2 runs (59 to 62 atoms): 960 to 1,392 s each on 32 vCPUs (AMD EPYC).", "basin hopping on the learned potentials PET-MAD-XS and PET-MAD-S (1.6), 2 runs (63 atoms): 491 to 578 s each on 16 vCPUs (AMD EPYC, Intel Xeon).", "r²SCAN+rVV10 relaxations of a coverage's candidates in our DFT code, with other functionals' single points (63 atoms): 1,723 s on 32 vCPUs (AMD EPYC).", "relaxations with a learned potential, and not DFT (63 atoms): 1 s on one shared H100."]}